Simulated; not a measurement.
{"formula": "BiS2", "space_group": "C2/m", "property": "point defect", "of": {"defect": "As on S's site", "site": ["S", "4i", 0.4229, 0, 0.4653]}, "method": {"name": "DD-RSH-CAM supercell at one k-point, with the atoms held where r²SCAN+rVV10 left them after a search in PBEsol, and corrected for its size", "program": "VASP 6.6.1, with our DFT code for the band gap and the permittivities, and pydefect 0.10.1 for the correction", "known_error": "Four deep acceptors' levels were 0.4 to 1.2 eV deeper than measured."}, "notes": ["Charges from +3 to −1 were calculated, in a supercell of 48 atoms whose images lie 10.0 Å apart. There, at one mean-value k-point, away from Γ, VASP relaxed 17 defect structures with PBEsol, and then, with r²SCAN+rVV10, the best at each charge that the defect held. A relaxation stops, often at its first step in the second functional, once it is predicted to gain under 4 meV more in the first or 8 meV in the second, and that gain is counted. One that runs out of steps may have up to 50 meV left. The size correction (after Kumagai and Oba) uses a static permittivity of 18 to 112 by axis. Of three sites it is on the one that is lowest at a charge of −1, by 0.08 and 0.60 eV in PBEsol. Its other charges were started only there, and on another site its levels may differ. Of the four sites that S has, only three were calculated.", "VASP then ran DD-RSH-CAM on six of the defect's structures and on the perfect cell, with the atoms held. Those are the states that were stable in r²SCAN or might become so, and the hybrid hasn't tested any other charge. The valence-band top is the perfect cell's highest level, moved by r²SCAN's step from its k-point to the true top, and the gap of 1.7 eV is DD-RSH-CAM's by our DFT code. These values leave out spin–orbit coupling, which narrows the ground state's gap by 0.40 eV. DD-RSH-CAM's share of exact exchange falls from 100% at short range to 8% at long range, which is the inverse of the crystal's electronic permittivity, and is half way between at 0.4 Å.", "Only the nearest neighbours are listed, so longer bonds may be left out.", "The remaining notes are on the crystal's structure and ground state.", "Without spin–orbit coupling, the gap in r²SCAN+rVV10 of a compound of Pb, Bi or Po can be far wider than the real one, as it is in PbTe and Bi₂Te₃.", "With spin–orbit coupling a gap in r²SCAN+rVV10 is usually too narrow, so it needn't be nearer the real one than the gap without."], "structure": {"cell": {"a": 15.835, "b": 4.021, "c": 11.403, "beta": 127.46}, "sites": [["Bi", "4i", 0.1053, 0, 0.3844], ["Bi", "4i", 0.203, 0, 0.1047], ["S", "4i", 0.1565, 0, 0.8409], ["S", "4i", 0.2866, 0, 0.6509], ["S", "4i", 0.4229, 0, 0.4653], ["S", "4i", 0.4642, 0, 0.052]], "relaxed_in": "r²SCAN+rVV10", "starting_structure": "a calculated one from the Materials Project"}, "values": {"host_band_gap_eV": 1.66, "stable_charges": [3, 1, -1], "transition_levels": [{"charges": "+3/+1", "above_valence_band_eV": 0.53, "below_conduction_band_eV": 1.12}, {"charges": "+1/-1", "above_valence_band_eV": 0.57, "below_conduction_band_eV": 1.08}]}, "ground_state": {"method": "r²SCAN+rVV10", "program": "our DFT code", "energy_above_hull_meV_per_atom": 11, "magnetic_order": "none"}, "notes_on_the_results": {"notes": ["As the Fermi level rises through the gap, the defect's charge goes from +3 to +1, then −1. (+3/+1) lies 0.53 eV above the valence-band top and 1.12 eV below the conduction-band bottom. It takes more than one electron at once (negative U), and there the charge +2 lies 0.23 eV higher. (+1/−1) lies 0.57 eV above the valence-band top and 1.08 eV below the conduction-band bottom. It takes more than one electron at once (negative U), and there the charge 0 lies 0.22 eV higher.", "Counting from the valence-band top, the study from r²SCAN+rVV10's energies, in HSE06's gap of 1.7 eV, has (+3/+1) at 0.47 eV; (+1/−1) at 0.53 eV. That puts (+3/+1) 1.22 eV and (+1/−1) 1.16 eV below HSE06's conduction-band bottom.", "At a charge of −1, it has 1 S at 2.23 Å, where S had 1 S at 2.06 Å. At a charge of +1, it has 2 S at 2.24 to 2.33 Å, where S had 1 S at 2.06 Å, and lies 0.9 Å off the site. At a charge of +3, it has 3 S at 2.20 to 2.34 Å, where S had 1 S at 2.06 Å, and lies 1.3 Å off the site."]}, "run_times": {"this_property": ["Our DFT code, r²SCAN DFPT permittivity and Born charges with their ground state (12 atoms, 60 k-points, further k-points of its own for the field's response): 55 s on 16 vCPUs (AMD EPYC).", "Our DFT code, RPA@r²SCAN dielectric matrix at one q-point with its ground state (12 atoms, 3 k-points, 1,202 empty bands, 150 eV screening cutoff): 26 s on 16 vCPUs (AMD EPYC).", "Our DFT code, DD-RSH-CAM single point (12 atoms, 81 k-points): 2.8 min on 16 vCPUs (AMD EPYC).", "Our DFT code, DD-RSH-CAM's screened stand-in single point with band energies (12 atoms, 81 k-points, bands at 7 k-points): 4.6 min on 16 vCPUs (AMD EPYC).", "Our DFT code, r²SCAN single point, 2 runs (12 atoms): 6 s (40 k-points) and 11 s (135 k-points) on 4 vCPUs.", "Our DFT code, r²SCAN single point with band energies, 3 runs (12 atoms, 40 k-points): from 6 s (bands at 63 k-points) to 8 s (bands at 87 k-points) on 16 vCPUs (AMD EPYC), summing to 21 s.", "Our DFT code, r²SCAN single point with band energies, 2 runs (12 atoms): 9 s (81 k-points, bands at 4 k-points) and 11 s (40 k-points, bands at 26 k-points) on 4 vCPUs (AMD EPYC).", "Our DFT code, HSE06 single point with band energies (12 atoms, 81 k-points, bands at 8 k-points): 4.2 min on 16 vCPUs (AMD EPYC).", "Our DFT code, r²SCAN DFPT Γ-point phonons, permittivity and Born charges with their ground state (12 atoms, 60 k-points, further k-points of its own for the field's response): 75 s on 16 vCPUs (AMD EPYC).", "Our DFT code, r²SCAN DFPT Γ-point phonons with their ground state (12 atoms, 240 k-points): 70 s on 16 vCPUs (AMD EPYC).", "pydefect, finite-size charge corrections, 38 runs: 2 to 3 s each on 4 vCPUs, summing to 84 s.", "Its runs, timed or not, include those on the perfect crystal, and the semilocal search for the defect's structures."]}}